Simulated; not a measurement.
{"material": "amorphous Sn₅₃Ga₂₅In₂₂ oxide", "nominal_atomic_percent": {"Ga": 9.04, "In": 7.96, "O": 63.83, "Sn": 19.17}, "how_its_cells_were_made": "The learned potential PET-MAD-S 1.6 cooled 6 melts of about 100 atoms (starting temperature 3500 to 4400 K) at 78 to 97 K/ps, with its pressure corrected to DFT's, to 45% of their starting temperature, and then to 300 K in a few ps. VASP, in r²SCAN+rVV10 without spin, then relaxed each glass's atoms and volume at 0 K. Springs kept the hot anions from pairing. So fast a quench leaves more disorder than a real glass has, and the composition may really crystallise or unmix.", "cell": "Number 1 of 6. One cell's values scatter about the glass's.", "atoms_in_the_cell": {"Ga": 9, "In": 7, "O": 62, "Sn": 19}, "structure": {"method": "A learned potential's quench, last relaxed in r²SCAN+rVV10 by our DFT code.", "cubic_cell_side_angstrom": 10.657, "positions_angstrom": {"Ga": [[9.68, 4.01, 2.82], [3.31, 2.54, 7.74], [2.89, 5.35, 6.18], [2.49, 3.03, 3.42], [7.59, 10.39, 2.28], [9.93, 6.81, 9.96], [1.33, 1.24, 9.12], [0.6, 3.62, 5.89], [5.46, 9.39, 4.87]], "In": [[10.51, 9.09, 2.4], [3.49, 3.74, 0.45], [1.22, 4.86, 8.84], [3.96, 6.71, 9.44], [2.46, 9.63, 4.17], [5.62, 0.38, 10.36], [1.9, 9.02, 10.52]], "O": [[5.25, 3.89, 1.93], [2.16, 5.35, 0.05], [0.49, 10.0, 9.04], [5.75, 6.5, 2.42], [4.2, 0.1, 5.54], [6.03, 10.64, 3.47], [9.16, 2.16, 5.64], [9.39, 4.63, 4.64], [7.75, 4.02, 7.51], [0.49, 6.93, 8.47], [6.86, 10.29, 6.05], [4.19, 8.62, 3.62], [2.46, 0.38, 10.25], [10.26, 1.7, 9.77], [9.6, 10.02, 6.85], [2.95, 5.64, 7.96], [0.0, 3.54, 7.59], [1.13, 5.43, 5.55], [8.12, 4.74, 2.05], [2.53, 3.51, 6.4], [6.57, 5.16, 4.98], [4.79, 8.41, 6.46], [3.24, 7.51, 0.93], [7.25, 9.98, 9.58], [4.87, 4.94, 10.14], [5.05, 0.02, 8.35], [2.28, 2.98, 9.25], [0.55, 10.37, 4.08], [8.09, 6.69, 10.62], [5.52, 7.86, 10.26], [9.91, 7.67, 5.74], [9.25, 10.12, 1.08], [7.5, 7.75, 7.23], [2.97, 5.02, 2.83], [4.23, 6.06, 5.2], [6.18, 2.28, 5.94], [9.2, 7.41, 3.04], [5.11, 2.64, 8.23], [6.95, 8.69, 1.78], [3.31, 1.08, 3.39], [4.52, 1.92, 0.49], [0.42, 7.57, 0.66], [4.12, 3.29, 4.35], [3.02, 8.53, 8.84], [7.43, 3.49, 10.18], [9.41, 2.27, 2.5], [4.45, 10.03, 1.05], [2.43, 0.9, 7.58], [0.87, 2.7, 4.32], [6.84, 8.01, 4.69], [9.21, 8.44, 9.17], [1.8, 9.85, 1.85], [5.74, 6.06, 8.01], [2.11, 2.65, 1.65], [8.14, 1.41, 8.46], [8.72, 10.21, 3.8], [0.29, 5.26, 2.62], [6.9, 2.71, 3.61], [7.13, 1.13, 1.1], [1.27, 7.62, 3.39], [1.93, 9.01, 6.28], [9.98, 4.86, 9.82]], "Sn": [[4.93, 8.27, 1.75], [6.13, 4.26, 8.8], [1.8, 6.33, 1.77], [3.52, 9.77, 7.32], [8.36, 9.03, 5.65], [7.0, 3.06, 1.57], [6.51, 1.0, 7.41], [4.92, 5.01, 3.57], [5.18, 1.58, 4.28], [7.72, 3.55, 5.38], [3.02, 0.82, 1.42], [5.98, 6.8, 6.16], [10.52, 6.42, 4.33], [7.69, 6.76, 1.93], [7.2, 7.98, 9.21], [9.97, 1.21, 4.12], [9.22, 10.51, 9.71], [9.12, 3.22, 8.9], [0.26, 8.62, 7.41]]}}, "density": {"method": "The volume that VASP's r²SCAN+rVV10 gave after the learned potential's quench.", "known_error": "It was 4% from the measured density (root mean square) in 45 oxide glasses and dense films.", "g_per_cm3": 6.42}, "thermal_conductivity": {"method": "Calculated by the harmonic theory of Allen and Feldman, in r²SCAN+rVV10 without spin, by our plane-wave PAW DFT code. That relaxed the cell's atoms again at its volume, to 0.003 eV/Å, and found its force constants by perturbation theory, at 500 eV and Γ. They were interpolated to 4×4×4 wavevectors, with the long-ranged forces of the Born charges. A mode's diffusivity sums its couplings to the others by the heat flux, and we gave that sum's delta function a Gaussian's standard deviation of 1.1 meV, which is four spacings of the lower half of the modes. The modes have Bose–Einstein statistics, and the structure is frozen at every temperature. Anharmonicity, the long free paths of sound waves, any electrons' heat and a film's interfaces are left out.", "known_error": "It usually reads low, and it failed its check on films. For about 55 bulk oxide glasses at room temperature, it gave a median 0.8 of the measured value, and 0.65 to 1.1 for eight in ten. About a quarter of those were measured as diffusivities, which we multiplied by our own heat capacities. For 19 oxide and nitride films the median was 0.8 too, but that range was 0.5 to 1.6, and it predicted the changes between one laboratory's films no better than assuming none. In–Zn and In–Ga–Zn oxides read 0.45 to 0.75, and no oxide of Hf or Zr could be checked. Other temperatures are nearly unchecked, and the cold values can be much lower still, as Si₃N₄'s was at 100 K.", "cautions": ["Some of these results are doubtful; see the notes after them."], "at_300_k_w_per_m_k": 0.869, "along_x_y_and_z_at_300_k_w_per_m_k": [0.943, 0.892, 0.771], "by_temperature_w_per_m_k": {"100 K": 0.476, "150 K": 0.634, "200 K": 0.742, "250 K": 0.817, "300 K": 0.869, "400 K": 0.933, "500 K": 0.968, "600 K": 0.988}, "notes_on_the_results": {"cautions": ["In this cell, the Bragg reflections are near or over our limit for a glass, so there may be some crystalline order.", "In this cell, some interpolated modes away from Γ are imaginary, and are left out."]}}, "dielectric_response": {"method": "Perturbation theory in r²SCAN+rVV10 by our DFT code, on a shifted 2×2×2 mesh, with the ions' part from the harmonic modes at Γ. One soft mode can dominate that part in a cell.", "known_error": "These weren't themselves checked against measurements. In 356 oxide cells both constants were a median 2% above those of a method in VASP, whose static constant erred by about 25% against measured oxides. That one was 1.6 to 1.8 times too high for five of nine films with much La or Zr, and only 0.4 to 0.6 of the four highest measured constants, those of Nb₂O₅, SrTa₂O₆, LaLuO₃ and a bismuth borate.", "electronic_dielectric_constant": 4.19, "static_dielectric_constant": 15.8, "mean_born_charges_e": {"Ga": 3.02, "In": 3.39, "O": -2.08, "Sn": 4.11}}, "run_times": ["r²SCAN+rVV10 relaxation, perturbation theory with a field and Allen–Feldman sums in our DFT code (97 atoms): 640 s on 16 vCPUs (AMD EPYC)."]}